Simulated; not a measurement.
{"formula": "CaLa5Al3", "space_group": "P6_3/mcm", "property": "relaxed structure and formation energy", "method": {"name": "r²SCAN", "program": "dft", "known_error": "On alloys and other crystals with few anions or none in our tests, it missed measured formation enthalpies by 0.05 eV per atom and volumes by 1.5% on average. Its competing phases and elements may have used any of our builds. Put on one zero, their energies agreed within 0.13 meV per atom in nine of ten, but about one magnetic run in fifty ended in another state."}, "notes": ["A learned potential took the relaxation's first steps, and DFT finished it. No distortion of lower symmetry was looked for, except any that an order of spins or orbitals brings, so the crystal may be unstable against one.", "The hull is built from a list of measured and predicted phases of these elements, in the same method. Most of those were relaxed by a learned potential and then loosely by DFT, which in a few left the potential's cell as it was.", "The states at the Fermi level are averaged over about 0.1 eV.", "A label such as La1 counts that element's sites, in the structure's order.", "The formation energy is relative to fcc Ca, double hcp La and fcc Al.", "Our list of phases has no other structure of this formula, so none was compared."], "structure": {"cell": {"a": 9.495, "c": 7.014}, "sites": [["Ca", "2b", 0, 0, 0], ["La", "4d", "1/3", "2/3", 0], ["La", "6g", 0.336, 0, 0.25], ["Al", "6g", 0.6717, 0, 0.25]], "relaxed_in": "r²SCAN", "before_relaxation": {"source": "a calculated one from the Alexandria database", "space_group": "P6_3/mcm", "cell": {"a": 9.488, "c": 6.977}, "sites": [["Ca", "2b", 0, 0, 0], ["La", "4d", "1/3", "2/3", 0], ["La", "6g", 0.3359, 0, 0.25], ["Al", "6g", 0.6711, 0, 0.25]]}}, "values": {"formation_energy_eV_per_atom": -0.294, "energy_above_hull_meV_per_atom": 35, "cohesive_energy_eV_per_atom": 3.91, "band_gap_eV": 0.0, "states_at_fermi_level_per_eV_per_atom": 0.97, "unenhanced_sommerfeld_coefficient_mJ_per_K2_per_mol_of_atoms": 2.29, "density_g_per_cm3": 4.95, "volume_Å3_per_atom": 30.42, "magnetic_order": "none", "dimensions_of_bonding": 3, "is_polar": false, "nearest_neighbours_Å": {"La–Al": 3.15, "Ca–Ca": 3.51, "La–La": 3.51}, "neighbours": {"Ca": "2 Ca at 3.51 Å, 6 Al at 3.58 Å and 6 La at 3.64 Å", "La1": "8 La (2 at 3.51 and 6 at 3.61 Å) and 6 Al at 3.64 Å", "La2": "5 Al (2 at 3.15, 1 at 3.19 and 2 at 3.51 Å), 4 La at 3.61 Å and 2 Ca at 3.64 Å", "Al": "9 La at 3.15 to 3.64 Å and 2 Ca at 3.58 Å"}, "lowest_mixture_of_other_formulas": [{"formula": "La3Al", "space_group": "P6_3/mmc", "share_of_atoms": 0.444, "formation_energy_eV_per_atom": -0.259, "structure_is_from": "the Materials Project"}, {"formula": "CaLaAl", "space_group": "P6_3/mmc", "share_of_atoms": 0.333, "formation_energy_eV_per_atom": -0.328, "structure_is_from": "OQMD"}, {"formula": "LaAl", "space_group": "Cmcm", "share_of_atoms": 0.222, "formation_energy_eV_per_atom": -0.466, "structure_is_from": "the Materials Project"}], "energy_above_that_mixture_meV_per_atom": 35}, "notes_on_the_results": {"notes": ["The relaxed crystal is itself among the listed phases, one from Alexandria.", "No lower state came from starting with parallel or opposed spins. The first, coarse run had moments, which died in the relaxation."]}, "run_times": {"relaxation_and_ground_state": ["The learned potential PET-MAD, first guess at the structure, which DFT may not use (18 atoms): 20 s on 4 vCPUs (AMD EPYC).", "r²SCAN single point, 11 runs (18 atoms): from 12 s (80 k-points, light settings) to 48 s (80 k-points, spin-polarised, light settings) on 4 vCPUs (AMD EPYC), summing to 5.4 min.", "r²SCAN single point, 7 runs (spin-polarised, light settings): from 13 s to 41 s (both of those: 18 atoms, 80 k-points) on 16 vCPUs (AMD EPYC), summing to 3.0 min.", "r²SCAN relaxation, 2 runs (18 atoms, 96 k-points, spin-polarised, 5 steps): 26 to 30 s each on 16 vCPUs (AMD EPYC).", "r²SCAN single point with band energies (18 atoms, 150 k-points, bands at 68 k-points): 23 s on 16 vCPUs (AMD EPYC).", "Together these used 91 vCPU-minutes."]}}